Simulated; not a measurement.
{"formula": "CaInGaO4", "space_group": "Cmcm", "property": "spin–orbit splittings at the band edges", "method": {"name": "r²SCAN with spin–orbit coupling", "program": "dft", "known_error": "In our tests on 11 semiconductors with no atom heavier than tellurium, r²SCAN's split-off energies were typically 5% under the measured ones (in Carrier and Wei, arXiv:cond-mat/0403409), while its gaps are usually too narrow, and its spin splittings have had only one test against measurement (Sakano et al., arXiv:1205.3005)."}, "notes": ["The bands, and so the gap, were made self-consistent with spin–orbit coupling, with no atom moved.", "The crystal has an inversion, which with time reversal keeps every level twofold, so no band's spins are split.", "The remaining notes are on the crystal's structure and ground state.", "The gap of an oxide of Zn, Cd, In or tetravalent Sn in r²SCAN is often half the real one."], "structure": {"cell": {"a": 6.112, "b": 9.582, "c": 6.583}, "sites": [["Ca", "4a", 0, 0, 0], ["In", "4c", 0, 0.3445, 0.25], ["Ga", "4c", 0, 0.6466, 0.25], ["O", "8f", 0, 0.2428, 0.5227], ["O", "8g", 0.2262, 0.513, 0.25]], "relaxed_in": "r²SCAN", "starting_structure": "a calculated one from the Alexandria database"}, "values": {"r²SCAN_gap_without_the_coupling_eV": 2.02, "r²SCAN_gap_with_the_coupling_eV": 2.02, "valence_top_at": "Γ", "conduction_bottom_at": "Γ", "valence_spin_splitting_meV": 0, "valence_spin_splitting_coefficient_α_eV_Å": 0, "conduction_spin_splitting_meV": 0, "conduction_spin_splitting_coefficient_α_eV_Å": 0}, "ground_state": {"method": "r²SCAN", "program": "dft", "energy_above_hull_meV_per_atom": 95, "magnetic_order": "none"}, "notes_on_the_results": {"notes": ["Without the coupling, neither edge is a threefold level that lies clear of the other bands, so no split-off energy is given."]}, "run_times": {"this_property": ["r²SCAN+SOC single point with band energies (14 atoms, 48 k-points, with a search for the band edges over many further k-points): 12 s on 16 vCPUs (AMD EPYC)."]}}